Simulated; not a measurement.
{"formula": "Li4Mn3Cr(PO4)4", "space_group": "Pm", "property": "relaxed structure and formation energy", "method": {"name": "r²SCAN+U (U = 1.7 eV on Mn and 1 eV on Cr)", "program": "dft", "known_error": "On oxides and halides with a U in our tests, it missed measured formation enthalpies by 0.03 eV per atom and volumes by 1% on average. Its competing phases and elements may have used any of our builds. Put on one zero, their energies agreed within 0.13 meV per atom in nine of ten, but about one magnetic run in fifty ended in another state."}, "notes": ["A learned potential took the relaxation's first steps, and DFT finished it. No distortion of lower symmetry was looked for, except any that an order of spins or orbitals brings, so the crystal may be unstable against one.", "The hull is built from a list of measured and predicted phases of these elements, in the same method. Most of those were relaxed by a learned potential and then loosely by DFT, which in a few left the potential's cell as it was.", "The energies of the metals with a U, and of O₂, F₂ and Cl₂, each have a shift that is fitted to measured formation enthalpies.", "A label such as Li1 counts that element's sites, in the structure's order.", "The formation energy is relative to bcc Li, Mn's fitted energy, Cr's fitted energy, black P (measured enthalpies usually start from red P or else from white P, which lies higher) and O₂'s fitted energy.", "Our list of phases has no other structure of this formula, so none was compared.", "The relaxed crystal is itself among the listed phases, one from the Materials Project.", "In our tests on oxides, the gap in r²SCAN with a U missed measured ones by 0.5 eV on average, and was about as often too wide as too narrow.", "r²SCAN+U can choose the wrong magnetic order, or give one to a crystal that really has none."], "caution": "Some of these results are doubtful; see the notes after them.", "structure": {"cell": {"a": 4.724, "b": 6.161, "c": 10.33, "beta": 90.9}, "sites": [["Li", "2c", 0, 0.2471, 0], ["Li", "2c", 0.4851, 0.2469, 0.4949], ["Mn", "1a", 0.0257, 0, 0.7164], ["Mn", "1a", 0.4584, 0, 0.2151], ["Mn", "1b", 0.5226, 0.5, 0.7783], ["Cr", "1b", 0.9358, 0.5, 0.2819], ["P", "1a", 0.5887, 0, 0.9063], ["P", "1a", 0.9013, 0, 0.4066], ["P", "1b", 0.0738, 0.5, 0.5859], ["P", "1b", 0.4009, 0.5, 0.093], ["O", "1a", 0.2242, 0, 0.4056], ["O", "1a", 0.2654, 0, 0.9025], ["O", "1a", 0.7147, 0, 0.0448], ["O", "1a", 0.7769, 0, 0.5439], ["O", "1b", 0.1842, 0.5, 0.4454], ["O", "1b", 0.2866, 0.5, 0.9521], ["O", "1b", 0.7259, 0.5, 0.1023], ["O", "1b", 0.7514, 0.5, 0.591], ["O", "2c", 0.2116, 0.301, 0.6546], ["O", "2c", 0.2703, 0.2981, 0.1586], ["O", "2c", 0.7179, 0.1999, 0.8365], ["O", "2c", 0.7684, 0.198, 0.3354]], "relaxed_in": "r²SCAN+U (U = 1.7 eV on Mn and 1 eV on Cr)", "before_relaxation": {"source": "a calculated one from the Materials Project", "space_group": "Pm", "cell": {"a": 4.791, "b": 6.226, "c": 10.474, "beta": 90.97}, "sites": [["Li", "2c", 0, 0.2493, 0], ["Li", "2c", 0.4966, 0.2488, 0.4975], ["Mn", "1a", 0.0267, 0, 0.7177], ["Mn", "1a", 0.4668, 0, 0.2165], ["Mn", "1b", 0.5263, 0.5, 0.78], ["Cr", "1b", 0.9488, 0.5, 0.2826], ["P", "1a", 0.5893, 0, 0.9061], ["P", "1a", 0.9089, 0, 0.4067], ["P", "1b", 0.0829, 0.5, 0.5885], ["P", "1b", 0.4083, 0.5, 0.0937], ["O", "1a", 0.2302, 0, 0.4044], ["O", "1a", 0.2676, 0, 0.9009], ["O", "1a", 0.713, 0, 0.0442], ["O", "1a", 0.7875, 0, 0.5437], ["O", "1b", 0.1937, 0.5, 0.4493], ["O", "1b", 0.2929, 0.5, 0.9536], ["O", "1b", 0.7319, 0.5, 0.1025], ["O", "1b", 0.7619, 0.5, 0.5938], ["O", "2c", 0.2198, 0.301, 0.6573], ["O", "2c", 0.2785, 0.2985, 0.1592], ["O", "2c", 0.7198, 0.1994, 0.8369], ["O", "2c", 0.7748, 0.1978, 0.3365]]}}, "values": {"formation_energy_eV_per_atom": -2.502, "energy_above_hull_meV_per_atom": 12, "band_gap_eV": 1.9, "gap_is_direct": false, "least_direct_gap_eV": 1.93, "density_g_per_cm3": 3.45, "volume_Å3_per_atom": 10.74, "magnetic_order": "ferrimagnetic", "kind_of_order_is_decided_in_this_method": false, "net_moment_μB_per_formula_unit": 1.0, "dimensions_of_bonding": 3, "is_polar": true, "nearest_neighbours_Å": {"P–O": 1.52, "Cr–O": 2.04, "Li–O": 2.09, "Mn–O": 2.12}, "neighbours": {"Li1 and Li2": "6 O at 2.09 to 2.29 Å [LiO₆ octahedron, uneven bonds, angles 71 to 109°]", "Mn1, Mn2 and Mn3": "6 O at 2.12 to 2.29 Å [MnO₆ octahedron, angles 65 to 120°]", "Cr": "6 O (4 at 2.04 to 2.10 and 2 at 2.39 Å) [CrO₆ octahedron, uneven bonds, angles 63 to 125°]", "P1, P2, P3 and P4": "4 O at 1.52 to 1.56 Å", "O1, O2, O3, O4, O6 and O8": "1 P at 1.52 to 1.54 Å, 2 Li at 2.09 to 2.23 Å and 1 Mn at 2.12 to 2.27 Å", "O5 and O7": "1 P at 1.54 to 1.55 Å, 1 Cr at 2.04 to 2.09 Å and 2 Li at 2.17 to 2.29 Å", "O9 and O11": "1 P at 1.56 Å, 1 Li at 2.14 to 2.16 Å and 2 Mn at 2.15 to 2.29 Å", "O10": "1 P at 1.55 Å, 1 Li at 2.09 Å, 1 Mn at 2.12 Å and 1 Cr at 2.39 Å", "O12": "1 P at 1.55 Å, 1 Cr at 2.10 Å, 1 Li at 2.16 Å and 1 Mn at 2.26 Å"}, "shortest_distances_of_other_pairs_Å": {"Li–Li": 3.04, "Li–Mn": 3.27, "Li–Cr": 3.32, "Mn–Cr": 3.87, "Mn–Mn": 3.92}, "lowest_mixture_of_other_formulas": [{"formula": "LiMnPO4", "space_group": "Pnma", "share_of_atoms": 0.75, "formation_energy_eV_per_atom": -2.533, "structure_is_from": "the Materials Project"}, {"formula": "Li3Cr2(PO4)3", "space_group": "R-3", "share_of_atoms": 0.167, "formation_energy_eV_per_atom": -2.554, "structure_is_from": "the Materials Project"}, {"formula": "Cr2O3", "space_group": "R-3c", "share_of_atoms": 0.048, "formation_energy_eV_per_atom": -2.375, "structure_is_from": "the Materials Project"}, {"formula": "Li3PO4", "space_group": "Pmn2_1", "share_of_atoms": 0.029, "formation_energy_eV_per_atom": -2.662, "structure_is_from": "the Materials Project"}, {"formula": "P", "share_of_atoms": 0.007}], "energy_above_that_mixture_meV_per_atom": 12}, "notes_on_the_results": {"notes": ["Through its 6 O, Li1 shares edges with 2 Li, 1 Mn, 1 Cr and 2 P, and corners with 4 Mn and 2 P. Through its 6 O, Li2 shares edges with 2 Li, 2 Mn and 2 P, and corners with 2 Mn, 2 Cr and 2 P. Through their 6 O, Mn1 and Mn3 each share edges with 2 Li and 1 P, and corners with 4 Li, 4 Mn (Mn–O–Mn 124 to 126°) and 4 P. Through its 6 O, Mn2 shares edges with 2 Li and 1 P, and corners with 4 Li, 4 Cr and 4 P. Through its 6 O, Cr shares edges with 2 Li and 1 P, and corners with 4 Li, 4 Mn and 4 P. Through its 4 O, each P shares edges with 2 Li, 0 to 1 Mn and 0 to 1 Cr, and corners with 2 Li, 2 to 4 Mn and 0 to 2 Cr.", "The magnetic order is undecided, since the lowest states are too close to rank with confidence.", "Occupations of the d shells' natural orbitals, out of 1 for each spin, with U = 1 eV on Cr and 1.7 eV on Mn: Mn1, majority 1.00 × 3, 0.99 × 2 and minority 0.08, 0.07, 0.03, 0.02 × 2; Mn2, majority 1.00 × 2, 0.99 × 3 and minority 0.08, 0.07, 0.03 × 2, 0.02; Mn3, majority 1.00 × 3, 0.99 × 2 and minority 0.08, 0.07, 0.03, 0.02 × 2; Cr, majority 0.99 × 2, 0.98 × 2, 0.19 and minority 0.14, 0.08, 0.05, 0.04, 0.03.", "The electrons with a U may settle in several states, and this is the lowest that a search found in this cell.", "The band gap is indirect, from the zone-boundary point k = (0, 0, 0.5) to the zone-boundary point k = (0.5, 0, −0.5). Both edges of the gap belong to the minority spin. The least direct gap within one spin lies at a point near k = (0.19, 0, −0.39). Here k is in the reciprocal axes of the conventional cell."]}, "run_times": {"relaxation_and_ground_state": ["The learned potential PET-OMat, first guess at the structure, which DFT may not use (28 atoms): 14 s on 4 vCPUs (AMD EPYC).", "r²SCAN+U single point, 33 runs (spin-polarised): from 7 s (28 atoms, 36 k-points, light settings) to 76 s (56 atoms, 60 k-points) on 16 vCPUs, summing to 11 min.", "r²SCAN+U single point, 15 runs (28 atoms, spin-polarised, light settings): from 22 s (16 k-points) to 59 s (24 k-points) on 4 vCPUs, summing to 8.5 min.", "r²SCAN+U search for the lowest filling of the orbitals, 2 runs (28 atoms, 12 k-points, spin-polarised, light settings): 75 s to 2.7 min each on 4 vCPUs (Intel Xeon).", "r²SCAN+U relaxation (28 atoms, 36 k-points, spin-polarised, 6 steps): 24 s on 16 vCPUs (AMD EPYC).", "r²SCAN+U single point with band energies, 2 runs (28 atoms, 120 k-points, spin-polarised): 32 s (bands at 40 k-points) and 53 s (bands at 94 k-points) on 16 vCPUs (AMD EPYC).", "Together these used 4.4 vCPU-hours."]}}